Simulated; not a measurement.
{"formula": "CsInBiH", "space_group": "P3m1", "property": "relaxed structure and formation energy", "method": {"name": "r²SCAN+rVV10", "program": "dft"}, "notes": ["A learned potential took the relaxation's first steps, and DFT finished it. No distortion of lower symmetry was looked for, except any that an order of spins or orbitals brings, so the crystal may be unstable against one.", "The hull is built from a list of measured and predicted phases of these elements, in the same method. Most of those were relaxed by a learned potential and then loosely by DFT, which in a few left the potential's cell as it was.", "Without spin–orbit coupling, which lowers free atoms of Tl, Pb, Bi and Po, the cohesive energy is too high.", "The formation energy leaves out zero-point energy, which matters with so much hydrogen.", "The formation energy is relative to bcc Cs, fcc In, rhombohedral Bi and H₂ molecules.", "Our list of phases has no other structure of this formula, so none was compared.", "Without spin–orbit coupling, the gap in r²SCAN+rVV10 of a compound of Pb, Bi or Po can be far wider than the real one, as it is in PbTe and Bi₂Te₃.", "With spin–orbit coupling a gap in r²SCAN+rVV10 is usually too narrow, so it needn't be nearer the real one than the gap without."], "caution": "Some of these results are doubtful; see the notes after them.", "values": {"formation_energy_eV_per_atom": -0.362, "energy_above_hull_meV_per_atom": 0, "cohesive_energy_eV_per_atom": 2.44, "band_gap_eV": 0.27, "gap_is_direct": true, "least_direct_gap_eV": 0.27, "density_g_per_cm3": 5.84, "volume_Å3_per_atom": 32.56, "magnetic_order": "none", "formation_energy_with_spin_orbit_eV_per_atom": -0.354, "band_gap_with_spin_orbit_eV": 0.0, "states_at_fermi_level_with_spin_orbit_per_eV_per_atom": 0.008, "dimensions_of_bonding": 3, "is_polar": true, "nearest_neighbours_Å": {"In–H": 1.82, "Cs–H": 2.92, "In–Bi": 2.94}, "neighbours": {"Cs": "3 H at 2.92 Å, 3 In at 3.91 Å and 3 Bi at 3.93 Å [3 more Bi at 4.68 Å]", "In": "1 H at 1.82 Å, 3 Bi at 2.94 Å and 3 Cs at 3.91 Å", "Bi": "3 In at 2.94 Å and 3 Cs at 3.93 Å [3 more Cs at 4.68 Å]", "H": "1 In at 1.82 Å and 3 Cs at 2.92 Å [HInCs₃ tetrahedron]"}, "lowest_mixture_of_other_formulas": [{"formula": "Cs2InBiH2", "space_group": "Imm2", "share_of_atoms": 0.5, "formation_energy_eV_per_atom": -0.404, "structure_is_from": "our own calculations"}, {"formula": "CsIn2Bi2", "space_group": "I4/mmm", "share_of_atoms": 0.417, "formation_energy_eV_per_atom": -0.338, "structure_is_from": "Alexandria"}, {"formula": "H2", "space_group": "I4/mmm", "share_of_atoms": 0.083, "formation_energy_eV_per_atom": -0.004, "structure_is_from": "the Materials Project"}], "energy_above_that_mixture_meV_per_atom": -19}, "structure": {"cell": {"a": 4.784, "c": 6.573}, "sites": [["Cs", "1a", 0, 0, 0], ["In", "1b", "1/3", "2/3", 0.4204], ["Bi", "1c", "2/3", "1/3", 0.5739], ["H", "1b", "1/3", "2/3", 0.1432]], "relaxed_in": "r²SCAN+rVV10", "before_relaxation": {"source": "a calculated one from the Alexandria database", "space_group": "P3m1", "cell": {"a": 4.844, "c": 6.787}, "sites": [["Cs", "1a", 0, 0, 0], ["In", "1b", "1/3", "2/3", 0.4185], ["Bi", "1c", "2/3", "1/3", 0.5711], ["H", "1b", "1/3", "2/3", 0.1458]]}}, "notes_on_the_results": {"notes": ["The values with spin–orbit coupling rest on a further run, with no atom moved. All the others leave it out. The states at the Fermi level that it has with the coupling are averaged over about 0.1 eV, and the mesh of k-points doesn't resolve so few. The states vary steeply with energy near the Fermi level, so their average can be far from the density at that level itself.", "With a gap as narrow as this crystal's, r²SCAN+rVV10 can put the wrong valley lowest, as it does in Ge.", "The relaxed crystal is itself among the listed phases, one from Alexandria.", "No moments survive from a start with parallel spins.", "The band gap is direct, at A.", "With spin–orbit coupling it has no gap, as the valence and conduction bands touch."], "on_the_method": {"known_error": "On compounds with a large volume per atom in our tests, it missed measured formation enthalpies by 0.06 eV per atom and volumes by 1.7% on average. Its competing phases and elements may have used any of our builds. Put on one zero, their energies agreed within 0.13 meV per atom in nine of ten, but about one magnetic run in fifty ended in another state."}}, "run_times": {"relaxation_and_ground_state": ["The learned potential PET-MAD, first guess at the structure, which DFT may not use (4 atoms): 17 s on 4 vCPUs (AMD EPYC).", "r²SCAN+rVV10 single point, 5 runs (4 atoms): from 7 s (108 k-points, light settings) to 13 s (384 k-points) on 4 vCPUs (Intel Xeon), summing to 52 s.", "r²SCAN+rVV10 relaxation (4 atoms, 144 k-points, 7 steps): 24 s on 4 vCPUs (Intel Xeon).", "r²SCAN+rVV10 single point with band energies, 3 runs (4 atoms, 240 k-points): from 8 s (bands at 3 k-points) to 24 s (bands at 117 k-points) on 4 vCPUs (Intel Xeon), summing to 45 s.", "r²SCAN+rVV10+SOC single point with band energies (4 atoms, 108 k-points, bands at 8 k-points): 14 s on 4 vCPUs (Intel Xeon).", "r²SCAN+rVV10+SOC single point with band energies (4 atoms, 108 k-points, with a search for the band edges over many further k-points): 12 s on 16 vCPUs (Intel Xeon).", "r²SCAN+rVV10+SOC single point with density of states (4 atoms, 1,152 k-points): 64 s on 16 vCPUs (Intel Xeon).", "Together these used 30 vCPU-minutes."]}}